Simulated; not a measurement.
{"formula": "BaNi2P4", "space_group": "I4/mmm", "property": "Bader charges", "method": {"name": "r²SCAN, with Bader's analysis of the density", "program": "our DFT code", "known_error": "In our tests on over 100 crystals, our DFT code's and VASP's mean charges of an element differed by 0.01 e in the median, and by about 0.3 e at most, in perchlorates, where our DFT code's match a calculation with all the electrons."}, "notes": ["A Bader charge is not an oxidation state: in a salt it's usually smaller, and in an alloy it also counts how the atoms share the space.", "Our own script averages the atoms' charges, and gives any maximum of the density on a bond between two like atoms of a non-metal or metalloid to those atoms.", "Electrons between the atoms, as in an electride, count as an atom's unless the density has a maximum there."], "values": {"mean_charges_e": {"Ba": 1.37, "Ni": 0.04, "P": -0.37}, "mean_basin_volumes_Å3": {"Ba": 23.9, "Ni": 13.3, "P": 18.1}}, "structure": {"cell": {"a": 6.538, "c": 5.744}, "sites": [["Ba", "2a", 0, 0, 0], ["Ni", "4d", 0, 0.5, 0.25], ["P", "8j", 0.257, 0.5, 0]], "relaxed_in": "r²SCAN", "starting_structure": "a calculated one from the Materials Project"}, "ground_state": {"method": "r²SCAN", "program": "our DFT code", "energy_above_hull_meV_per_atom": 0, "magnetic_order": "none"}, "run_times": {"this_property": ["Our DFT code, r²SCAN single point with Bader charges (7 atoms, 9×9×9 k-mesh): 8 s on 4 vCPUs (AMD EPYC)."]}}